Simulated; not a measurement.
{"formula": "HfZrO4", "space_group": "P-1", "property": "a dopant's or impurity's charge states, levels and formation energy", "of": {"defect": "Pd on Zr's site"}, "series": ["Guests on Zr's site in HfZrO4 (P-1)", "Pd on Zr's site in different crystals"], "results": {"r²SCAN": {"method": {"name": "r²SCAN supercell at one k-point, searched from several starting structures in PBEsol, corrected for its size, and set against HSE06's band edges, with the energies of the states that are stable or nearly so from a larger supercell of 144 atoms", "program": "VASP 6.6.1 for the supercells and the alignment of the band edges, and our DFT code for the host's permittivities, gap in HSE06 and competing phases, with our own scripts for the search, the relaxations and the size correction", "known_error": "As it's run here, against 33 measured levels of 4d and 5d metals on a site (21 in Si or Ge), this method was 0.18 eV off on average, or 14% of the gap (35% at worst), and mostly too high, where guessing mid-gap is 26% off. Any that it didn't find in the gap (5) count as at its edge. That passed our mark. The tests of the method as it's run here weren't blind: the calculation, and our rules for which values count, were refined after results on those cases had been seen, though nothing was fitted to them. Formation energies were checked only for 8 interstitial 3d metals in Si, and were 0.43 eV (16%) from measured ones on average, and mostly too low.", "formation_energies": "They are VASP's, all raised by 0.01 eV, which is our DFT code's difference from it on single points at a charge of −2, each with its own elements. That is because VASP's PAW files here are lighter."}, "values": {"host_band_gap_in_HSE06_eV": 5.38, "stable_charges": [0, -1, -2, -3, -4], "further_charges_may_be_stable": true, "transition_levels": [{"charges": "0/-1", "above_valence_band_eV": 2.46, "below_conduction_band_eV": 2.92}, {"charges": "-1/-2", "above_valence_band_eV": 2.53, "below_conduction_band_eV": 2.85}, {"charges": "-2/-3", "above_valence_band_eV": 4.3, "below_conduction_band_eV": 1.08}, {"charges": "-3/-4", "above_valence_band_eV": 4.76, "below_conduction_band_eV": 0.62}], "formation_energy_with_fermi_level_at_valence_band_top_eV": {"0": 2.06, "-1": 4.52, "-2": 7.05, "-3": 11.35, "-4": 16.1}, "formation_energy_with_fermi_level_in_mid_gap_eV": 1.67, "growth_for_these_energies": {"favours_the_defect": "most", "chemical_potentials_from_elements_at_0_K_eV": {"Pd": -0.08, "Zr": -9.04}, "in_equilibrium_with": ["O₂ gas at 1000 K and 1 bar", "solid PdO from the Materials Project", "solid ZrO₂ from the Materials Project"]}, "unpaired_electrons": {"0": 0, "-1": 1, "-2": 0, "-3": 1, "-4": 0}, "capture_of_a_carrier": {"charge_before": -1, "captures": "electron", "zero_phonon_line_eV": 2.85, "relaxation_energy_eV": 1.92, "mean_phonon_energy_meV": null, "huang_rhys_factor": null, "classical_barrier_to_nonradiative_capture_eV": null, "emission_peak_if_radiative_eV": 0.93, "emission_width_at_300_K_eV": null}}, "bader_charges": {"method": "Bader's partition of r²SCAN's density in our DFT code, on VASP's structures and spins, in units of e. They are usually much smaller than formal charges.", "by_the_cell's_charge": {"0": {"guest": 1.52, "atom_that_it_replaces": 2.69, "nearest_neighbours": [{"element": "O", "count": 6, "mean_charge": -1.18, "in_the_perfect_crystal": -1.35}]}, "−1": {"guest": 1.32, "atom_that_it_replaces": 2.69, "nearest_neighbours": [{"element": "O", "count": 6, "mean_charge": -1.23, "in_the_perfect_crystal": -1.35}]}, "−2": {"guest": 0.93, "atom_that_it_replaces": 2.69, "nearest_neighbours": [{"element": "O", "count": 4, "mean_charge": -1.24, "in_the_perfect_crystal": -1.35}]}, "−3": {"guest": 0.6, "atom_that_it_replaces": 2.69, "nearest_neighbours": [{"element": "O", "count": 4, "mean_charge": -1.29, "in_the_perfect_crystal": -1.35}]}, "−4": {"guest": 0.11, "atom_that_it_replaces": 2.69, "nearest_neighbours": [{"element": "O", "count": 2, "mean_charge": -1.25, "in_the_perfect_crystal": -1.33}]}}}, "second_code": {"method": "Our DFT code repeated the stable states in r²SCAN as single points on VASP's structures and spins, with its own PAW files and its own energies of the elements. It then searched each for a lower electronic state, with the spin free and the atoms held. The structures, the band edges, any change in a larger supercell and any hydrogen-like estimate are taken from the first calculation, so those aren't checked.", "levels_above_valence_band": {"(0/−1)": {"VASP_eV": 2.46, "dft_eV": 2.49, "difference_as_percent_of_the_gap": 0.5}, "(−1/−2)": {"VASP_eV": 2.53, "dft_eV": 2.55, "difference_as_percent_of_the_gap": 0.4}, "(−2/−3)": {"VASP_eV": 4.3, "dft_eV": 4.3, "difference_as_percent_of_the_gap": 0.0}, "(−3/−4)": {"VASP_eV": 4.76, "dft_eV": 4.77, "difference_as_percent_of_the_gap": 0.3}}, "formation_energy_from_the_elements_in_mid_gap": {"VASP_eV": 10.62, "dft_eV": 10.63, "difference_as_percent": 0.1}, "search_by_charge": {"0": "It found no state more than 0.05 eV lower.", "−1": "It found no state more than 0.05 eV lower.", "−2": "It found no state more than 0.05 eV lower.", "−3": "It found no state more than 0.05 eV lower.", "−4": "It found no state more than 0.05 eV lower."}}, "g0w0": {"method": "Our DFT code ran G₀W₀ from r²SCAN, without spin–orbit coupling, on the host's own cell, with a k-mesh of 3×3×3, and on the defect's closed shells, with the supercell's 72 sites and one k-point. A closed shell's quasiparticle gives the level with the atoms held, and our own code corrects that for the cell's size, taking its charge as a point. VASP's energy of the relaxation that follows is added where an electron leaves, and subtracted where one arrives. A level that takes several electrons at once is the mean of its steps. These levels weren't converged in the cell's size or checked against measurements, and a d or f level can depend strongly on the functional from which G₀W₀ starts.", "host's_gap_eV": 5.74, "levels": {"(0/−1)": {"r²SCAN's_level_as_percent_of_HSE06's_gap": 46, "G₀W₀'s_level_above_its_valence_band_eV": 2.44, "as_percent_of_its_gap": 42, "steps": [{"from_charge": 0, "to_charge": -1, "G₀W₀'s_level_with_the_atoms_held_eV": 3.5, "r²SCAN's_relaxation_energy_eV": 1.07, "change_in_a_larger_supercell_eV": 0.01}]}, "(−1/−2)": {"r²SCAN's_level_as_percent_of_HSE06's_gap": 47, "G₀W₀'s_level_above_its_valence_band_eV": 2.53, "as_percent_of_its_gap": 44, "steps": [{"from_charge": -2, "to_charge": -1, "G₀W₀'s_level_with_the_atoms_held_eV": 1.23, "r²SCAN's_relaxation_energy_eV": 1.28, "change_in_a_larger_supercell_eV": 0.02}]}, "(−2/−3)": {"r²SCAN's_level_as_percent_of_HSE06's_gap": 80, "G₀W₀'s_level_above_its_valence_band_eV": 4.39, "as_percent_of_its_gap": 77, "steps": [{"from_charge": -2, "to_charge": -3, "G₀W₀'s_level_with_the_atoms_held_eV": 5.47, "r²SCAN's_relaxation_energy_eV": 1.07}]}, "(−3/−4)": {"r²SCAN's_level_as_percent_of_HSE06's_gap": 88, "G₀W₀'s_level_above_its_valence_band_eV": 4.9, "as_percent_of_its_gap": 85, "steps": [{"from_charge": -4, "to_charge": -3, "G₀W₀'s_level_with_the_atoms_held_eV": 3.03}]}}}}, "HSE06": {"method": {"name": "HSE06 supercell at one k-point, with the atoms relaxed from where r²SCAN left them after a search in PBEsol, and corrected for its size, with r²SCAN's changes of energy in a larger supercell of 144 atoms", "program": "Our DFT code, after the semilocal runs in VASP 6.6.1, with our own scripts for the search, the relaxations and the size correction", "known_error": "As it's run here, against 33 measured levels of 4d and 5d metals on a site (21 in Si or Ge), this method was 0.12 eV off on average, or 10% of the gap (32% at worst), and mostly too high, where guessing mid-gap is 26% off. Any that it didn't find in the gap (6) count as at its edge. That passed our mark. The tests of the method as it's run here weren't blind: the calculation, and our rules for which values count, were refined after results on those cases had been seen, though nothing was fitted to them."}, "values": {"host_band_gap_eV": 5.45, "stable_charges": [0, -1, -2, -3, -4], "further_charges_may_be_stable": true, "transition_levels": [{"charges": "0/-1", "above_valence_band_eV": 2.29, "below_conduction_band_eV": 3.16}, {"charges": "-1/-2", "above_valence_band_eV": 2.42, "below_conduction_band_eV": 3.03}, {"charges": "-2/-3", "above_valence_band_eV": 4.33, "below_conduction_band_eV": 1.12}, {"charges": "-3/-4", "above_valence_band_eV": 5.02, "below_conduction_band_eV": 0.43}], "capture_of_a_carrier": {"charge_before": -1, "captures": "electron", "zero_phonon_line_eV": 3.03, "mean_phonon_energy_meV": null, "huang_rhys_factor": null, "classical_barrier_to_nonradiative_capture_eV": null, "emission_peak_if_radiative_eV": 1.07, "emission_width_at_300_K_eV": null}}}, "DD-RSH-CAM": {"method": {"name": "DD-RSH-CAM supercell at one k-point, with the atoms relaxed from where r²SCAN left them after a search in PBEsol, and corrected for its size, with r²SCAN's changes of energy in a larger supercell of 144 atoms", "program": "Our DFT code, after the semilocal runs in VASP 6.6.1, with our own scripts for the search, the relaxations and the size correction", "known_error": "As it's run here, against 31 measured levels of 4d and 5d metals on a site (21 in Si or Ge), this method was 0.17 eV off on average, or 13% of the gap (32% at worst), and mostly too high, where guessing mid-gap is 25% off. Any that it didn't find in the gap (6) count as at its edge. That passed our mark. It gave no value for 2 more. The tests of the method as it's run here weren't blind: the calculation, and our rules for which values count, were refined after results on those cases had been seen, though nothing was fitted to them."}, "values": {"host_band_gap_eV": 6.53, "stable_charges": [0, -1, -2, -3, -4], "further_charges_may_be_stable": true, "transition_levels": [{"charges": "0/-1", "above_valence_band_eV": 2.63, "below_conduction_band_eV": 3.9}, {"charges": "-1/-2", "above_valence_band_eV": 3.01, "below_conduction_band_eV": 3.52}, {"charges": "-2/-3", "above_valence_band_eV": 4.82, "below_conduction_band_eV": 1.71}, {"charges": "-3/-4", "above_valence_band_eV": 6.08, "below_conduction_band_eV": 0.45}], "capture_of_a_carrier": {"charge_before": -1, "captures": "electron", "zero_phonon_line_eV": 3.52, "relaxation_energy_eV": 1.98, "mean_phonon_energy_meV": null, "huang_rhys_factor": null, "classical_barrier_to_nonradiative_capture_eV": null, "emission_peak_if_radiative_eV": 1.54, "emission_width_at_300_K_eV": null}}}}, "formation_energy_from_the_elements_in_mid_gap": {"about": "The guest comes from its element at 0 K, and any atom that it replaces returns to its own, so no compound limits their chemical potentials. The Fermi level is in the middle of HSE06's gap, and each method has its own lowest charge there. The elements have r²SCAN's structures and magnetic orders in each method, but for weak moments and moves worth under 0.05 eV, and any change that r²SCAN found in a larger supercell is added in each. Unless it's noted otherwise, the r²SCAN and rev-vdW-DF2 values are VASP's, shifted by our DFT code's difference from it on single points in r²SCAN. The HSE06 value comes from the same code and supercells as its levels, with no dispersion forces. The rev-vdW-DF2 value comes from single points in VASP on r²SCAN's structures and spins, at each charge within 0.5 eV of the lowest in r²SCAN. HSE06's and rev-vdW-DF2's formation energies haven't been checked against measurements. HSE06's value rests on elemental Pd and Zr, and a hybrid is poorly suited to a metal with partly filled d bands.", "r²SCAN": {"program": "VASP, shifted towards our DFT code", "charge": -2, "energy_eV": 10.63}, "HSE06": {"program": "our DFT code", "charge": -2, "energy_eV": 10.4, "by_charge_with_fermi_level_at_valence_band_top_eV": {"0": 11.13, "−1": 13.43, "−2": 15.85, "−3": 20.18, "−4": 25.2}}, "rev-vdW-DF2": {"program": "VASP, shifted towards our DFT code", "charge": -2, "energy_eV": 10.18}, "agreement": {"on_the_sign": "they agree", "spread_eV": 0.45, "spread_as_percent_of_the_mean_size": 4}}, "explaining_quantities": {"about": "These are for the first supercell, and the charges that came out stable, except those whose energy is only an estimate. Each functional relaxes from the last one's structure, and stops once it's predicted to gain under 8 meV more (16 in r²SCAN, after its first step), so distances may be a few hundredths of an Å off its own minimum, or still the last one's. One k-point can split bonds that should be equal, by as much as 6% for a soft centre in a narrow gap, and so a splitting of that size doesn't show a real distortion. A guest's move off its site may be false too. Orbitals are Kohn–Sham ones at the supercell's one k-point, which misses the band edges, and count from that functional's own valence-band top with no correction for the cell's charge, so they aren't transition levels. The nearest atoms needn't all be bonded.", "host_band_edges_on_r²SCAN's_structure_with_the_mean_potentials_aligned": {"r²SCAN": {"valence_band_top_eV": 0.0, "conduction_band_bottom_eV": 4.29}, "HSE06": {"valence_band_top_eV": -0.7, "conduction_band_bottom_eV": 4.68}}, "host_static_permittivity_in_r²SCAN_principal_values": [15.5, 19.6, 21.4], "r²SCAN": {"moments_and_shares": "within VASP's atomic spheres", "nearest_atoms_of_the_replaced_atom_Å": {"O": [2.06, 2.07, 2.15, 2.16, 2.18, 2.26, 2.27]}, "by_charge": {"0": {"no_atom_moved_in_this_functional": true, "nearest_atoms_Å": {"O": [2.05, 2.07, 2.12, 2.16, 2.84]}, "guest_off_its_site_Å": 0.29, "largest_move_of_a_host_atom_Å": 0.31, "the_cell's_moment_μB": 0, "highest_filled_orbital": {"eV": -0.02, "percent_on_the_guest": 2}, "lowest_empty_orbital": {"eV": 2.05, "percent_on_the_guest": 51}}, "-1": {"no_atom_moved_in_this_functional": true, "nearest_atoms_Å": {"O": [1.98, 2.0, 2.14, 2.21, 2.23, 2.24, 2.84]}, "guest_off_its_site_Å": 0.3, "largest_move_of_a_host_atom_Å": 0.29, "the_cell's_moment_μB": 1, "moment_on_the_guest_μB": 0.64, "highest_filled_orbital": {"eV": 1.37, "percent_on_the_guest": 51}, "lowest_empty_orbital": {"eV": 2.33, "percent_on_the_guest": 54}}, "-2": {"nearest_atoms_Å": {"O": [2.02, 2.02, 2.05, 2.96, 3.03], "Hf": [2.92]}, "guest_off_its_site_Å": 0.79, "largest_move_of_a_host_atom_Å": 0.28, "the_cell's_moment_μB": 0, "highest_filled_orbital": {"eV": 1.1, "percent_on_the_guest": 79}, "lowest_empty_orbital": {"eV": 3.54, "percent_on_the_guest": 59}}, "-3": {"nearest_atoms_Å": {"O": [2.07, 2.09, 2.15, 2.25, 3.0, 3.01], "Hf": [2.88]}, "guest_off_its_site_Å": 0.8, "largest_move_of_a_host_atom_Å": 0.28, "the_cell's_moment_μB": 1, "moment_on_the_guest_μB": 0.74, "highest_filled_orbital": {"eV": 2.81, "percent_on_the_guest": 62}, "lowest_empty_orbital": {"eV": 4.33, "percent_on_the_guest": 61}}, "-4": {"nearest_atoms_Å": {"O": [2.06, 2.42, 2.55, 3.08], "Zr": [2.57], "Hf": [2.58]}, "guest_off_its_site_Å": 1.26, "largest_move_of_a_host_atom_Å": 0.93, "the_cell's_moment_μB": 0, "highest_filled_orbital": {"eV": 2.2, "percent_on_the_guest": 63}, "lowest_empty_orbital": {"eV": 4.52, "percent_on_the_guest": 1}}}}, "HSE06": {"moments_and_shares": "Hirshfeld's and Voronoi's, in our DFT code", "nearest_atoms_of_the_replaced_atom_Å": {"O": [2.05, 2.06, 2.14, 2.16, 2.17, 2.26, 2.27]}, "by_charge": {"0": {"nearest_atoms_Å": {"O": [1.93, 2.03, 2.05, 2.09, 2.15, 2.85]}, "guest_off_its_site_Å": 0.29, "largest_move_of_a_host_atom_Å": 0.32, "the_cell's_moment_μB": 0, "highest_filled_orbital": {"eV": -0.03, "percent_on_the_guest": 0}, "lowest_empty_orbital": {"eV": 3.36, "percent_on_the_guest": 46}}, "-1": {"nearest_atoms_Å": {"O": [1.98, 2.12, 2.21, 2.22, 2.24, 2.84]}, "guest_off_its_site_Å": 0.3, "largest_move_of_a_host_atom_Å": 0.29, "the_cell's_moment_μB": 1, "moment_on_the_guest_μB": 0.65, "highest_filled_orbital": {"eV": 1.15, "percent_on_the_guest": 38}, "lowest_empty_orbital": {"eV": 3.7, "percent_on_the_guest": 50}}, "-2": {"nearest_atoms_Å": {"O": [2.01, 2.01, 2.04, 2.97, 3.04], "Hf": [2.93]}, "guest_off_its_site_Å": 0.79, "largest_move_of_a_host_atom_Å": 0.28, "the_cell's_moment_μB": 0, "highest_filled_orbital": {"eV": 0.95, "percent_on_the_guest": 66}, "lowest_empty_orbital": {"eV": 5.08, "percent_on_the_guest": 51}}, "-3": {"nearest_atoms_Å": {"O": [2.07, 2.1, 2.15, 2.26, 2.99, 3.0], "Hf": [2.9]}, "guest_off_its_site_Å": 0.78, "largest_move_of_a_host_atom_Å": 0.28, "the_cell's_moment_μB": 1, "moment_on_the_guest_μB": 0.74, "highest_filled_orbital": {"eV": 2.77, "percent_on_the_guest": 54}, "lowest_empty_orbital": {"eV": 5.69, "percent_on_the_guest": 2}}, "-4": {"nearest_atoms_Å": {"O": [2.06, 2.41, 2.55, 3.08], "Zr": [2.58], "Hf": [2.59]}, "guest_off_its_site_Å": 1.25, "largest_move_of_a_host_atom_Å": 0.93, "the_cell's_moment_μB": 0, "highest_filled_orbital": {"eV": 2.51, "percent_on_the_guest": 55}, "lowest_empty_orbital": {"eV": 5.69, "percent_on_the_guest": 1}}}}, "DD-RSH-CAM": {"moments_and_shares": "Hirshfeld's and Voronoi's, in our DFT code", "nearest_atoms_of_the_replaced_atom_Å": {"O": [2.05, 2.06, 2.13, 2.15, 2.16, 2.26, 2.28]}, "by_charge": {"0": {"nearest_atoms_Å": {"O": [1.91, 1.93, 2.03, 2.03, 2.07, 2.16, 2.88]}, "guest_off_its_site_Å": 0.3, "largest_move_of_a_host_atom_Å": 0.34, "the_cell's_moment_μB": 0, "highest_filled_orbital": {"eV": -0.05, "percent_on_the_guest": 0}, "lowest_empty_orbital": {"eV": 4.56, "percent_on_the_guest": 46}}, "-1": {"nearest_atoms_Å": {"O": [2.11, 2.21, 2.22, 2.26, 2.85]}, "guest_off_its_site_Å": 0.3, "largest_move_of_a_host_atom_Å": 0.3, "the_cell's_moment_μB": 1, "moment_on_the_guest_μB": 0.7, "highest_filled_orbital": {"eV": 0.83, "percent_on_the_guest": 32}, "lowest_empty_orbital": {"eV": 4.79, "percent_on_the_guest": 51}}, "-2": {"nearest_atoms_Å": {"O": [2.01, 2.01, 2.03, 2.96, 3.06], "Hf": [2.94]}, "guest_off_its_site_Å": 0.79, "largest_move_of_a_host_atom_Å": 0.3, "the_cell's_moment_μB": 0, "highest_filled_orbital": {"eV": 0.79, "percent_on_the_guest": 62}, "lowest_empty_orbital": {"eV": 6.35, "percent_on_the_guest": 49}}, "-3": {"nearest_atoms_Å": {"O": [2.09, 2.12, 2.16, 2.27, 2.95, 2.98], "Hf": [2.97]}, "guest_off_its_site_Å": 0.72, "largest_move_of_a_host_atom_Å": 0.3, "the_cell's_moment_μB": 1, "moment_on_the_guest_μB": 0.8, "highest_filled_orbital": {"eV": 2.39, "percent_on_the_guest": 51}, "lowest_empty_orbital": {"eV": 6.78, "percent_on_the_guest": 0}}, "-4": {"nearest_atoms_Å": {"O": [2.05, 2.45, 2.57, 3.07], "Zr": [2.6], "Hf": [2.61]}, "guest_off_its_site_Å": 1.26, "largest_move_of_a_host_atom_Å": 0.92, "the_cell's_moment_μB": 0, "highest_filled_orbital": {"eV": 2.75, "percent_on_the_guest": 56}, "lowest_empty_orbital": {"eV": 6.76, "percent_on_the_guest": 1}}}}}, "structure": {"host": {"relaxed_in": "r²SCAN", "relaxed_by": "our DFT code", "cell": {"a": 5.133, "b": 5.204, "c": 5.312, "alpha": 89.89, "beta": 80.57, "gamma": 89.85}, "sites": [["Hf", "2i", 0.2229, 0.4587, 0.2084], ["Zr", "2i", 0.2246, 0.0427, 0.7095], ["O", "2i", 0.0505, 0.7554, 0.9784], ["O", "2i", 0.052, 0.7403, 0.4782], ["O", "2i", 0.4289, 0.167, 0.3435], ["O", "2i", 0.4318, 0.3345, 0.8447]], "starting_structure": "an ordered model of a disordered alloy, made by putting other elements into a structure from the Materials Project or the Crystallography Open Database and relaxing it with the learned potential PET-OMat"}, "defect_in_r²SCAN": {"supercell_vectors_Å": [[-6.006, 5.199, -5.218], [-6.042, -5.209, -5.214], [-3.35, 0.023, 10.493]], "the_16_nearest_atoms_from_the_guest_by_charge_Å": {"0": [["O", 0.67, 0.79, -1.66], ["O", 1.71, -0.98, -0.04], ["O", -1.1, -1.43, -0.96], ["O", 1.02, 1.54, 0.93], ["O", -1.62, 1.19, -0.66], ["O", -0.74, -1.24, 1.61], ["O", -1.37, 1.35, 2.09], ["Zr", 2.43, -0.35, -1.97], ["Hf", -0.54, 2.31, -2.35], ["Hf", -2.29, -2.43, 0.71], ["Zr", -2.79, -0.35, -1.95], ["O", 1.18, -1.83, -2.68], ["Hf", -2.27, 2.69, 0.73], ["O", -3.5, -1.0, -0.07], ["Hf", 0.31, 2.25, 2.86], ["O", 3.47, 1.23, -0.74]], "-1": [["O", 1.72, -0.97, -0.03], ["O", 0.69, 0.81, -1.7], ["O", -1.64, 1.2, -0.68], ["O", -0.76, -1.28, 1.64], ["O", 1.07, 1.68, 0.99], ["O", -1.26, -1.55, -1.01], ["O", -1.36, 1.36, 2.09], ["Zr", 2.41, -0.33, -1.95], ["Hf", -0.54, 2.3, -2.35], ["Zr", -2.77, -0.33, -1.93], ["Hf", -2.3, -2.44, 0.69], ["O", 1.16, -1.83, -2.66], ["Hf", -2.26, 2.68, 0.73], ["O", -3.52, -0.98, -0.02], ["Hf", 0.35, 2.27, 2.85], ["O", 3.48, 1.26, -0.73]], "-2": [["O", 0.89, 1.75, -0.09], ["O", -1.02, -1.59, 0.72], ["O", 1.52, -0.97, -0.91], ["O", -1.45, 1.11, 0.94], ["Hf", 0.2, 2.24, 1.86], ["O", 0.4, 0.69, -2.85], ["O", -1.53, -1.67, -2.0], ["O", 1.38, 0.75, 2.62], ["O", -2.09, 1.3, -1.86], ["Zr", -2.08, -0.41, 2.31], ["O", 1.87, -1.95, 1.63], ["Zr", 2.03, -0.36, -2.88], ["Hf", 0.13, -3.02, 1.89], ["Hf", -2.47, 2.59, -0.34], ["Hf", -2.53, -2.56, -0.33], ["Hf", 2.61, -2.56, -0.31]], "-3": [["O", 0.9, 1.86, -0.11], ["O", -1.06, -1.62, 0.78], ["O", 1.61, -1.01, -1.01], ["O", -1.58, 1.26, 1.0], ["Hf", 0.21, 2.24, 1.79], ["O", -1.51, -1.64, -2.01], ["O", 0.41, 0.71, -2.9], ["O", 1.4, 0.79, 2.62], ["Zr", -2.05, -0.36, 2.27], ["O", -2.07, 1.34, -1.88], ["O", 1.9, -1.93, 1.62], ["Hf", 0.14, -2.97, 1.87], ["Zr", 2.05, -0.35, -2.89], ["Hf", -2.52, -2.52, -0.33], ["Hf", -2.45, 2.61, -0.34], ["O", -0.45, -1.49, 3.3]], "-4": [["O", 0.73, 0.71, 1.69], ["O", -0.18, -0.52, -1.99], ["O", 1.25, -2.04, 0.38], ["O", -2.47, 0.45, -0.42], ["Zr", 1.71, -1.29, -1.42], ["Hf", -1.07, 1.31, -1.95], ["O", 3.05, 0.31, -0.23], ["O", -1.8, 0.34, 2.52], ["Hf", 2.32, 1.76, 1.2], ["O", -1.8, -2.55, -0.53], ["O", -1.63, 2.83, -0.47], ["O", 0.7, 2.37, -2.2], ["Hf", -2.72, 1.68, 1.17], ["O", 1.19, 3.29, 0.45], ["O", -1.31, -2.43, 2.27], ["Hf", -0.12, 1.3, 3.39]]}}}, "notes": {"on all the methods": ["Charges from 0 to −4 were calculated, in a supercell of 72 atoms whose images lie 9.5 Å apart. There, at one mean-value k-point, away from Γ, VASP relaxed 109 defect structures with PBEsol, and then, with r²SCAN, the best at each charge that the defect held. A relaxation stops, often at its first step in the second functional, once it is predicted to gain under 4 meV more in the first or 8 meV in the second (16 after its first step), and that gain is counted. One that runs out of steps may have up to 50 meV left. The size correction (after Kumagai and Oba) uses a static permittivity of 16 to 21 by axis. Of the structures in PBEsol, 52 began from random distortions, at charges of 0, −1, −2, −3 and −4. Where PBEsol left other forms near the best there, the lowest few were relaxed in r²SCAN too. Last, eight in PBEsol began from the best structure of a nearby charge. That stage found no clearly lower state that is counted. Since the first supercell's size can decide between close structures, one more of them, at a charge of −1, was relaxed in r²SCAN in a larger one too. No clearly lower state came of that.", "Only the nearest neighbours are listed, so longer bonds may be left out.", "Every value leaves out spin–orbit coupling, which in r²SCAN hardly changes the host's gap.", "The host was relaxed with its symmetry kept. On a coarser k-mesh that both codes took, VASP's gap with the supercell's PAW files differs from our DFT code's in HSE06 by −0.027 eV (−0.5%), and in DD-RSH-CAM by −0.047 eV (−0.7%). The conduction-band bottom is set by our DFT code's gap, so depths below it from VASP's cells would change by as much against VASP's own.", "DD-RSH-CAM's share of exact exchange comes from the electronic permittivity in r²SCAN, and wasn't made self-consistent. Fitted to the screening in the random-phase approximation on r²SCAN's bands, its inverse range is 1.49 Å⁻¹.", "The search can still miss a lower structure. In 91 settled defects of a random sample, twelve further random starting structures at each charge that they held lowered the least energy at some Fermi level by over 0.1 eV in 11, in r²SCAN's first supercell. The median of those falls was 0.4 eV (17% of the gap), and the largest 1.9 eV. Counting unstable charges too, 27 of 424 states fell by over 0.1 eV. This record's values include no such further random structures.", "To scale any error here, 0.1 eV is 1.9% of this crystal's gap in HSE06. The tests and other runs of ours that the methods' notes cite mostly used earlier builds of the programs."], "on r²SCAN": ["Aligned by the mean electrostatic potential, HSE06's valence-band top lies 0.70 eV below r²SCAN's, and its conduction-band bottom 0.39 eV above r²SCAN's, whose gap is 4.29 eV with the supercell's settings. Unless it is said below, a deep level stays put while those edges move, so its depth changes by that edge's shift.", "With r²SCAN, VASP also relaxed the states that are stable or nearly so in a larger supercell, of 144 atoms whose images lie 12.4 Å apart, and corrected them likewise. That changed their energies by +0.03 eV at 0, +0.04 eV at −1, +0.06 eV at −2, +0.06 eV at −3 and +0.06 eV at −4. The results include those changes, while the structures and the relaxation that follows a capture are the first cell's. Any other charge takes the change of the nearest one that was repeated. Counting from the valence-band top, the first cell alone gave (0/−1) at 2.45 eV; (−1/−2) at 2.51 eV; (−2/−3) at 4.30 eV; (−3/−4) at 4.76 eV.", "At a charge of −3, with one unpaired electron and 72% of the atoms' spin on one Pd, it has 4 O at 2.07 to 2.25 Å, where Zr had 7 O at 2.05 to 2.27 Å (of which 3 O are now 3.00 to 3.10 Å away), and lies 0.8 Å off the site. At a charge of −1, with one unpaired electron and 66% of the atoms' spin on one Pd, it has 6 O at 1.98 to 2.24 Å, where Zr had 7 O at 2.05 to 2.27 Å (of which 1 O is now 2.84 Å away), and lies 0.3 Å off the site.", "At a charge of −1 the defect can capture an electron from the conduction-band bottom, which frees 2.85 eV. The atoms then move, by 11.3 amu^½ Å in mass-weighted distance, and give 1.92 eV to phonons, so the emission peaks at 0.93 eV. Of that relaxation, 0.32 eV is the correction for the cell's size, mostly for the ions' polarisation beyond it. The motion and its forces are only those within the cell. Any error in HSE06's gap passes into these energies. So this capture's relaxation probably includes a step from one well to another, which one pair of parabolas doesn't describe, and no phonon energy, Huang–Rhys factor, barrier or width is given. This isn't the light of a transition within Pd's own d or f shells, which wasn't calculated. The electron is taken from its band's edge, though by this method it first traps itself in this crystal, by 0.17 eV, which would lower the zero-phonon line by as much. In our tests of an earlier version of this method in GaN, emission peaks were 0.15 to 0.9 eV too low, or 4 to 26% of its gap.", "Where Pd has a partly filled d or f shell, its levels are less sure, since r²SCAN misplaces such a shell. No run was made at a positive charge, since the search stops where PBEsol shows no level of the defect's own for more holes, so such a state isn't ruled out.", "O₂ is taken as no richer than at 1000 K and 1 bar, and all else is at 0 K. With the Fermi level less than 1.86 eV below the conduction-band bottom its energy is below zero, so it would form until it had pushed the Fermi level back.", "The size correction reaches 1.9 eV in the first supercell, so the energy at a charge of −4 is less sure. The charge −1 is stable by only 0.04 eV, which is within this method's error, so it may not be stable at all. HSE06 often makes so wide a gap too narrow, by a few tenths of an eV or, in the widest, by over 2 eV, so levels may lie further from one edge or both than is given, and one just inside the true gap may be missed. The edges' error also passes into the formation energies of charged states, and of those with a shallow or localised carrier.", "The chemical potentials rest on energies at 0 K in r²SCAN, by our DFT code, of the elements, the host and any competing phases, each relaxed within its symmetry and searched for lower magnetic states in small cells. Those phases were picked from lists of known and predicted crystals by earlier calculations and learned potentials' estimates, so one may have been missed. Unmeasured cells that seem to be only the host with a little of the guest weren't counted."], "on HSE06": ["Our DFT code then relaxed the perfect cell and five of the defect's structures in HSE06, on the same lattice. The perfect cell's atoms moved by up to 0.02 Å, which gained 0.10 eV, and the defect's structures were given the same moves beforehand. The valence-band top and the gap of 5.45 eV are HSE06's by our DFT code for the crystal's own cell, whose atoms were relaxed likewise, but on a k-mesh and with its symmetry kept. That widened the gap by 0.07 eV.", "At each structure's end our DFT code searched for a lower electronic state, with the net spin free. The atoms were held in that search, so it can miss a state that is lower only once they have moved. For the states that count it found none more than 0.03 eV lower.", "With r²SCAN, VASP also relaxed the states that are stable or nearly so in a larger supercell, of 144 atoms whose images lie 12.4 Å apart, and corrected them likewise. That changed their energies by +0.03 eV at 0, +0.04 eV at −1, +0.06 eV at −2, +0.06 eV at −3 and +0.06 eV at −4. HSE06 wasn't run in that cell, and its energies at those charges are given the same changes. Any other charge takes the change of the nearest one that was repeated.", "As the Fermi level rises through the gap, the defect's charge goes from 0 to −1, then −2, then −3, then −4. (0/−1) lies 2.29 eV above the valence-band top and 3.16 eV below the conduction-band bottom. (−1/−2) lies 2.42 eV above the valence-band top and 3.03 eV below the conduction-band bottom. (−2/−3) lies 4.33 eV above the valence-band top and 1.12 eV below the conduction-band bottom. (−3/−4) lies 5.02 eV above the valence-band top and 0.43 eV below the conduction-band bottom. No positive state was found to be stable in the gap.", "Counting from the valence-band top, the study from r²SCAN's energies, in HSE06's gap of 5.38 eV on r²SCAN's structure, has (0/−1) at 2.46 eV; (−1/−2) at 2.53 eV; (−2/−3) at 4.30 eV; (−3/−4) at 4.76 eV.", "At a charge of −3, with one unpaired electron and 73% of the atoms' spin on one Pd, it has 4 O at 2.07 to 2.26 Å, where Zr had 7 O at 2.04 to 2.27 Å (of which 3 O are now 2.99 to 3.07 Å away), and lies 0.8 Å off the site. At a charge of 0, it has 6 O at 1.93 to 2.15 Å, where Zr had 7 O at 2.04 to 2.27 Å (of which 1 O is now 2.85 Å away), and lies 0.3 Å off the site.", "The defect's own relaxation in HSE06 gained 0.02 eV at 0, 0.01 eV at −1, 0.01 eV at −2, 0.02 eV at −3 and 0.02 eV at −4.", "At a charge of −1 the defect can capture an electron from the conduction-band bottom, which frees 3.03 eV. Of that relaxation, 0.30 eV is the correction for the cell's size, mostly for the ions' polarisation beyond it. The motion and its forces are only those within the cell. Any error in HSE06's gap passes into these energies. So this capture's relaxation probably includes a step from one well to another, which one pair of parabolas doesn't describe, and no phonon energy, Huang–Rhys factor, barrier or width is given. This isn't the light of a transition within Pd's own d or f shells, which wasn't calculated. This hybrid's light, as it's calculated here, wasn't checked against measurement.", "Where Pd has a partly filled d or f shell, its levels are less sure, since its starting structures and spins come from semilocal functionals, and a hybrid too can misplace such a shell. No run was made at a positive charge, since the search stops where PBEsol shows no level of the defect's own for more holes, so such a state isn't ruled out.", "The charge −1 is stable by only 0.06 eV, which is within this method's error, so it may not be stable at all. HSE06 often makes so wide a gap too narrow, by a few tenths of an eV or, in the widest, by over 2 eV, so levels may lie further from one edge or both than is given, and one just inside the true gap may be missed."], "on DD-RSH-CAM": ["Our DFT code then relaxed the perfect cell and five of the defect's structures in DD-RSH-CAM, on the same lattice. The perfect cell's atoms moved by up to 0.06 Å, which gained 0.20 eV, and the defect's structures were given the same moves beforehand. The valence-band top and the gap of 6.53 eV are DD-RSH-CAM's by our DFT code for the crystal's own cell, whose atoms were relaxed likewise, but on a k-mesh and with its symmetry kept. That widened the gap by 0.14 eV. DD-RSH-CAM's share of exact exchange falls from 100% at short range to 21% at long range, which is the inverse of the crystal's electronic permittivity, and is half way between at 0.3 Å. Where a band edge is made of d levels whose shell isn't full, DD-RSH-CAM's gap can be far too wide: by 1 to 3 eV in the monoxides from MnO to NiO (Liu et al., 2020, J. Phys.: Condens. Matter 32, 015502). In our tests it is 0.7 eV too wide in TiO₂, whose shell is empty, and in LiCoO₂, whose cobalt has no moment, it is 6.5 eV where HSE06 gives 4.2.", "At each structure's end our DFT code searched for a lower electronic state, with the net spin free. The atoms were held in that search, so it can miss a state that is lower only once they have moved. For the states that count it found none more than 0.03 eV lower.", "With r²SCAN, VASP also relaxed the states that are stable or nearly so in a larger supercell, of 144 atoms whose images lie 12.4 Å apart, and corrected them likewise. That changed their energies by +0.03 eV at 0, +0.04 eV at −1, +0.06 eV at −2, +0.06 eV at −3 and +0.06 eV at −4. DD-RSH-CAM wasn't run in that cell, and its energies at those charges are given the same changes. Any other charge takes the change of the nearest one that was repeated.", "As the Fermi level rises through the gap, the defect's charge goes from 0 to −1, then −2, then −3, then −4. (0/−1) lies 2.63 eV above the valence-band top and 3.90 eV below the conduction-band bottom. (−1/−2) lies 3.01 eV above the valence-band top and 3.52 eV below the conduction-band bottom. (−2/−3) lies 4.82 eV above the valence-band top and 1.71 eV below the conduction-band bottom. (−3/−4) lies 6.08 eV above the valence-band top and 0.45 eV below the conduction-band bottom. No positive state was found to be stable in the gap.", "Counting from the valence-band top, the study from r²SCAN's energies, in HSE06's gap of 5.4 eV, has (0/−1) at 2.46 eV; (−1/−2) at 2.53 eV; (−2/−3) at 4.30 eV; (−3/−4) at 4.76 eV. That puts (0/−1) 2.92 eV, (−1/−2) 2.85 eV, (−2/−3) 1.08 eV and (−3/−4) 0.62 eV below HSE06's conduction-band bottom.", "At a charge of −3, with one unpaired electron and 77% of the atoms' spin on one Pd, it has 4 O at 2.09 to 2.27 Å, where Zr had 7 O at 2.04 to 2.28 Å (of which 3 O are now 2.95 to 3.03 Å away), and lies 0.7 Å off the site. At a charge of 0, it has 6 O at 1.91 to 2.16 Å, where Zr had 7 O at 2.04 to 2.28 Å (of which 1 O is now 2.88 Å away), and lies 0.3 Å off the site.", "The defect's own relaxation in DD-RSH-CAM gained 0.04 eV at 0, 0.02 eV at −1, 0.04 eV at −2, 0.08 eV at −3 and 0.07 eV at −4.", "At a charge of −1 the defect can capture an electron from the conduction-band bottom, which frees 3.52 eV. The atoms then move, by 11.4 amu^½ Å in mass-weighted distance, and give 1.98 eV to phonons, so the emission peaks at 1.54 eV. Of that relaxation, 0.33 eV is the correction for the cell's size, mostly for the ions' polarisation beyond it. The motion and its forces are only those within the cell. Any error in DD-RSH-CAM's gap passes into these energies. So this capture's relaxation probably includes a step from one well to another, which one pair of parabolas doesn't describe, and no phonon energy, Huang–Rhys factor, barrier or width is given. This isn't the light of a transition within Pd's own d or f shells, which wasn't calculated. This hybrid's light, as it's calculated here, wasn't checked against measurement.", "Where Pd has a partly filled d or f shell, its levels are less sure, since its starting structures and spins come from semilocal functionals, and a hybrid too can misplace such a shell. No run was made at a positive charge, since the search stops where PBEsol shows no level of the defect's own for more holes, so such a state isn't ruled out."]}, "run_times": ["HSE06 single point, with a search for lower states, in our DFT code, 2 runs (72 atoms): 450 to 518 s each on 8 vCPUs (AMD EPYC).", "HSE06 relaxation, with a search for lower states, in our DFT code, 6 runs (72 atoms): 307 to 1,445 s each on 8 vCPUs (AMD EPYC, Intel Xeon).", "HSE06 band edges of the host in our DFT code (12 atoms): 26 s on 16 vCPUs (AMD EPYC).", "HSE06 relaxation of the host's own cell in our DFT code (12 atoms): 180 s on 8 vCPUs (Intel Xeon).", "HSE06 band edges of the host in our DFT code (12 atoms): 40 s on 8 vCPUs (AMD EPYC).", "DD-RSH-CAM single point, with a search for lower states, in our DFT code, 2 runs (72 atoms): 738 to 958 s each on 8 vCPUs (AMD EPYC, Intel Xeon).", "DD-RSH-CAM relaxation, with a search for lower states, in our DFT code, 6 runs (72 atoms): 609 to 2,901 s each on 8 vCPUs (AMD EPYC, Intel Xeon).", "DD-RSH-CAM band edges of the host in our DFT code (12 atoms): 32 s on 16 vCPUs (AMD EPYC).", "DD-RSH-CAM relaxation of the host's own cell in our DFT code (12 atoms): 278 s on 8 vCPUs (Intel Xeon).", "DD-RSH-CAM band edges of the host in our DFT code (12 atoms): 132 s on 8 vCPUs (AMD EPYC).", "HSE06 single point of a reference in our DFT code, 2 runs (1 to 2 atoms): 21 to 41 s each on 8 vCPUs (AMD EPYC).", "r²SCAN single point, with a search for lower states, in our DFT code, 6 runs (72 atoms): 38 to 191 s each on 8 vCPUs (AMD EPYC, Intel Xeon).", "r²SCAN single point of a reference in our DFT code, 2 runs (1 to 2 atoms): 3 to 8 s each on 8 vCPUs (AMD EPYC).", "G₀W₀ of the host in our DFT code (12 atoms): 14 s on 16 vCPUs (AMD EPYC).", "G₀W₀ of a doped supercell in our DFT code, 3 runs (72 atoms): 95 to 192 s each on 16 vCPUs (AMD EPYC, Intel Xeon)."]}